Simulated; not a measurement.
{"formula": "La3CoPd", "space_group": "P2_1/c", "property": "orbital make-up of the electronic states", "method": {"name": "r²SCAN, with Löwdin's projections of the states", "program": "our DFT code", "known_error": "In our tests on 61 crystals, our DFT code and VASP agreed within 0.05 eV on a centre and 1 point on a share nine times in ten, but another choice of orbitals often changes a share by 10 to 60% of itself, and typically moves a centre by 0.1 eV, or by 0.3 for an early metal's d and 0.7 for a metal's p."}, "notes": ["Our DFT code projects the states on free atoms' orbitals, made orthogonal by Löwdin's method, and our own script averages over energy, so counts and shares are approximate.", "A shell's centre is the mean energy of the middle 80% of its filled states, over all its element's atoms, and its marks are the means around their 10% and 90% points. Its count includes its share of the bonds, so a formally empty shell has one too.", "Energies are from the Fermi level, and states are counted down to −12 eV, or −17 for La 5d. A shell may have gaps between its marks, so its centre is a mean and needn't be a level. Weight in a distant band can pull a mark far out, and the centre too.", "Densities of states are of both spins, and are converged to about 5%, except beside narrow peaks and in dips. Those at the Fermi level are averaged over about 0.1 eV, so beside a steep edge they take in its tail.", "The rest of the states lies in shells that aren't named, such as most elements' outer s, or in no orbital, as between the atoms. Most metals' empty p shells aren't projected on, so their neighbours' counts and shares take in part of that weight.", "The d shell of La is wide enough to take in part of the neighbours' states, so its weight in the filled states and at the Fermi level can be too high.", "The f shell of La is empty in the free atom, so its count is mixed in from other states, and its weight in the filled states and at the Fermi level depends much on the projection.", "The remaining notes are on the crystal's structure and ground state.", "r²SCAN puts the magnetic metals Cr, Fe and Co too low in energy beside many of their compounds, so one that has been made can seem unstable, most of all where that element is among its competing phases."], "structure": {"cell": {"a": 7.354, "b": 7.181, "c": 11.466, "beta": 119.22}, "sites": [["La", "4e", 0.0994, 0.188, 0.2472], ["La", "4e", 0.2917, 0.5205, 0.0763], ["La", "4e", 0.3237, 0.4908, 0.5532], ["Co", "4e", -0.0084, 0.6938, 0.5462], ["Pd", "4e", 0.3204, 0.7015, 0.8132]], "relaxed_in": "r²SCAN", "starting_structure": "a calculated one from the Alexandria database"}, "values": {"filled_shells": {"La 5d": {"electrons_per_atom": 2.3, "centre_eV": -1.74, "lower_mark_eV": -3.5, "upper_mark_eV": -0.3}, "La 4f": {"electrons_per_atom": 0.2, "centre_eV": -1.55, "lower_mark_eV": -3.3, "upper_mark_eV": -0.2}, "Co 3d": {"electrons_per_atom": 7.9, "centre_eV": -1.63, "lower_mark_eV": -2.5, "upper_mark_eV": -0.9}, "Pd 4d": {"electrons_per_atom": 9.2, "centre_eV": -3.37, "lower_mark_eV": -3.7, "upper_mark_eV": -2.6}}, "states_at_the_fermi_level_per_eV_per_atom": 0.8, "mean_states_per_eV_per_atom_in_ranges_from_the_fermi_level": {"−1.5 to 0 eV": 1.01, "−0.3 to 0 eV": 0.74, "0 to 0.3 eV": 0.86, "0 to 1.5 eV": 1.13}, "shares_at_the_fermi_level_percent": {"La 5d": 61, "Co 3d": 12, "La 4f": 7, "Pd 4d": 3, "the rest": 17}, "states_at_the_fermi_level_per_eV_per_atom_of_its_element": {"La 5d": 0.82, "La 4f": 0.09, "Co 3d": 0.47, "Pd 4d": 0.12}}, "ground_state": {"method": "r²SCAN", "program": "our DFT code", "energy_above_hull_meV_per_atom": 74, "magnetic_order": "none"}, "notes_on_the_results": {"notes": ["Within 1.5 eV of the Fermi level the density of states, per eV and atom and averaged over about 0.1 eV, is highest (1.77) at the lower end of that range. Within 1.5 eV of the Fermi level it is lowest (0.65) at −0.25 eV."]}, "run_times": {"this_property": ["Our DFT code, r²SCAN single point with density of states (20 atoms, 100 k-points, 567-point k-mesh for the density of states): 3.5 min on 16 vCPUs (Intel Xeon)."]}}